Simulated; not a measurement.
{"formula": "Y5AgGa2", "space_group": "I4/mcm", "property": "phonon-limited electrical resistivity", "method": {"name": "An attempt at harmonic phonons and their coupling to the electrons by linear response in r²SCAN, without spin–orbit coupling", "program": "dft", "known_error": "In our tests, several metals that have been made had an imaginary phonon in PBEsol, and of the 48 that didn't, three had one in r²SCAN."}, "values": {"resistivity_300K_microohm_cm": null}, "structure": {"cell": {"a": 7.564, "c": 14.698}, "sites": [["Y", "4c", 0, 0, 0], ["Y", "16l", 0.1701, 0.6701, 0.1449], ["Ag", "4a", 0, 0, 0.25], ["Ga", "8h", 0.3789, 0.8789, 0]], "relaxed_in": "r²SCAN", "starting_structure": "a calculated one from the Alexandria database"}, "ground_state": {"method": "r²SCAN", "program": "dft", "energy_above_hull_meV_per_atom": 24, "magnetic_order": "none"}, "notes_on_the_results": {"notes": ["No value is given. In r²SCAN it has an imaginary harmonic phonon, of 1.1i meV at q = (0.33, 0, 1) in the reciprocal axes of the cell that is given, which is small enough to be an error of the meshes or the functional. In that phonon, Y has 96% of the atoms' mean square displacement. That displacement is 52% along c and 48% in the plane of a and b. Of the mean square motion between Y and its nearest neighbours (Ga and Ag), 12% is along the bonds and the rest across them. The interpolated phonons have a larger imaginary one, of 4.7i meV, which may be a real instability or the interpolation's fault. No larger mesh was tried, by our limits on a calculation's memory and time."]}, "run_times": {"this_property": ["r²SCAN single point (16 atoms, 3×3×3 k-mesh): 13 s on 4 vCPUs (Intel Xeon).", "r²SCAN single point (16 atoms, 245 k-points): 15 s on 16 vCPUs (Intel Xeon).", "r²SCAN relaxation (16 atoms, 5×5×5 k-mesh, 2 steps): 11 s on 16 vCPUs (Intel Xeon).", "r²SCAN DFPT electron–phonon coupling with its ground state, Boltzmann resistivity and Eliashberg equations, completed despite an imaginary phonon (16 atoms, 72 k-points, 9-point q-mesh, 1,944-point fine k- and q-mesh): 43 min on 60 vCPUs (Intel Xeon).", "Together these used 43 vCPU-hours."]}}